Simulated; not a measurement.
{"formula": "C6H5N3OS", "space_group": "P2_1", "property": "effective masses", "method": {"name": "r²SCAN+rVV10 without spin–orbit coupling or phonons, as the bare bands' conductivity masses, averaged over each edge's carriers at 300 K", "program": "The DFT code and BoltzTraP2 26.3.1"}, "notes": ["A carrier's mass is the harmonic mean over directions.", "The distance to the next band is the least at one k-point, among the states within 0.1 eV of the edge.", "A density-of-states mass gives the effective density of states at 300 K, and can lie under the conductivity mass where a band isn't parabolic.", "Values are capped at 50 mₑ. A heavier mass is only rough, and the interpolation's noise can make it far too light.", "Coordinates of k are in the reciprocal axes of the conventional cell.", "The remaining notes are on the crystal's structure and ground state.", "In a crystal of molecules, the gap in r²SCAN+rVV10 was typically 35 to 45% narrower than by G₀W₀ in our tests."], "values": {"electron_mass_mₑ": 21, "electron_masses_by_direction_mₑ": {"at 2° from the normal to the bc plane": 13, "along b": 20, "at 2° from c": "over 50"}, "electron_density_of_states_mass_mₑ": 12, "effective_density_of_conduction_states_at_300_K_per_cm3": 1.1e+21, "conduction_bottom_at": "zone-boundary point k = (0, 0, 0.5)", "distance_to_the_next_conduction_band_eV": 0.03, "hole_mass_mₑ": 10, "hole_masses_by_direction_mₑ": {"along b": 5.2, "at 25° from the normal to the bc plane": 14, "at 7° from [10−1]": "over 50"}, "hole_density_of_states_mass_mₑ": 12, "effective_density_of_valence_states_at_300_K_per_cm3": 1e+21, "valence_top_at": "near k = (0.03, 0.21, 0.48)", "distance_to_the_next_valence_band_eV": 0.0}, "structure": {"cell": {"a": 7.762, "b": 3.676, "c": 11.362, "beta": 97.47}, "sites": [["C", "2a", 0.0006, 0, 0.3428], ["C", "2a", 0.181, 0.13, 0.3609], ["C", "2a", 0.204, 0.9296, 0.1514], ["C", "2a", 0.2721, 0.0797, 0.2607], ["C", "2a", 0.4324, 0.8435, 0.6641], ["C", "2a", 0.4627, 0.0837, 0.1347], ["H", "2a", 0.0706, 0.5248, 0.5809], ["H", "2a", 0.3294, 0.9609, 0.7085], ["H", "2a", 0.3788, 0.6406, 0.5997], ["H", "2a", 0.417, 0.6372, 0.901], ["H", "2a", 0.4949, 0.0531, 0.6174], ["O", "2a", 0.2417, 0.2752, 0.4559], ["N", "2a", 0.0854, 0.3584, 0.7516], ["N", "2a", 0.3231, 0.9328, 0.0738], ["N", "2a", 0.4394, 0.1775, 0.2465], ["S", "2a", -0.0077, 0.7845, 0.1234]], "relaxed_in": "r²SCAN+rVV10", "starting_structure": "a measured one from the Crystallography Open Database"}, "ground_state": {"method": "r²SCAN+rVV10", "program": "dft", "energy_above_hull_meV_per_atom": 270, "magnetic_order": "none"}, "notes_on_the_results": {"notes": ["Electrons, whose edge lies at the zone-boundary point k = (0, 0, 0.5): 13.1 mₑ at 2° from the normal to the bc plane, 20.0 along b and 60 at 2° from c, with a harmonic mean of 21.0. Their density-of-states mass, with all bands and valleys, is 12.4 mₑ. At the edge's own wavevector, the next band lies 0.23 eV higher. Among the states within 0.1 eV of the edge, that vertical distance falls to about 0.03 eV.", "Holes, whose edge lies at a point near k = (0.03, 0.21, 0.48): 5.15 mₑ along b, 13.6 at 25° from the normal to the bc plane and 56 at 7° from [10−1], with a harmonic mean of 10.5. Their density-of-states mass, with all bands and valleys, is 11.7 mₑ. At the edge's own wavevector, the next band lies 0.14 eV lower. Among the states within 0.1 eV of the edge, that vertical distance falls to zero.", "The remaining notes are on the crystal's structure and ground state.", "Its volume ends 8% smaller than in the measured structure from which it began. The calculation leaves out thermal and zero-point expansion."], "on_the_method": {"known_error": "We have no test on crystals of molecules or on bands as narrow as its electrons' and holes', whose masses depend strongly on the functional, and whose real carriers often hop as small polarons."}}, "run_times": {"this_property": ["r²SCAN+rVV10 single point with band energies, 6 runs (32 atoms, 30 k-points): from 5 s (bands at 2 k-points) to 34 s (bands at 320 k-points) on 16 vCPUs (AMD EPYC), summing to 1.9 min.", "BoltzTraP2, band interpolation and Boltzmann transport (32 atoms, 6 bands, 350 irreducible k-points): 8 s on 4 vCPUs (AMD EPYC).", "Together these used 31 vCPU-minutes."]}}